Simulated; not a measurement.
{"formula": "Zn3GaRhO6", "space_group": "R3m", "property": "Raman spectrum", "method": {"name": "harmonic modes at Γ, from force constants, Born charges and Raman tensors by perturbation theory in r²SCAN, with Placzek's formula for a powder's areas at 532 nm and 300 K, off resonance", "program": "The DFT code, with our own scripts for the modes, their symmetries and their areas", "known_error": "In our tests on 40 insulators, half of 110 measured Raman lines were met within 1.4%, and nine in ten within 7%; the line of largest area was the one that is measured strongest in 8 of 10 crystals (whose spectra we took from memory), and no efficiency was set against a measured one."}, "notes": ["Strongest means of largest area. Widths aren't calculated, and a narrow line may stand taller.", "Only a few kinds of bond are examined in naming a mode's motion, so it may also stretch others.", "Stability away from Γ wasn't calculated.", "The remaining notes are on the crystal's structure and ground state.", "The gap of an oxide of Zn, Cd, In or tetravalent Sn in r²SCAN is often half the real one."], "caution": "Some of these results are doubtful; see the notes after them.", "values": {"lines_allowed_by_symmetry": 20, "strongest_line_cm-1": 468, "strongest_line_percent_of_area": 33, "strongest_line_efficiency_1e-9_per_cm_per_sr": 110, "total_efficiency_1e-9_per_cm_per_sr": 340, "lines": [{"frequency_cm-1": 51, "symmetry": "E", "area_percent_of_strongest": 6, "kinetic_energy_and_motion": "Rh 47%, Zn 20%, O 20%"}, {"frequency_cm-1": 65, "symmetry": "E", "area_percent_of_strongest": 20, "kinetic_energy_and_motion": "Zn 73%, O 17%"}, {"frequency_cm-1": 97, "symmetry": "E", "area_percent_of_strongest": "<1", "kinetic_energy_and_motion": "Zn 86%"}, {"frequency_cm-1": 144, "symmetry": "E", "area_percent_of_strongest": 1, "kinetic_energy_and_motion": "Ga 53%, Zn 37%"}, {"frequency_cm-1": 146, "symmetry": "A1", "area_percent_of_strongest": 1, "kinetic_energy_and_motion": "Rh 32%, Ga 27%, O 21%"}, {"frequency_cm-1": 163, "symmetry": "A1", "area_percent_of_strongest": 1, "kinetic_energy_and_motion": "Zn 77%, O 15%"}, {"frequency_cm-1": 242, "symmetry": "A1", "area_percent_of_strongest": 5, "kinetic_energy_and_motion": "Zn 61%, Rh 17%"}, {"frequency_cm-1": 254, "symmetry": "A1", "area_percent_of_strongest": 5, "kinetic_energy_and_motion": "Zn 73%"}, {"frequency_cm-1": 366, "symmetry": "A1", "area_percent_of_strongest": 4, "kinetic_energy_and_motion": "O 65%, Ga 29%"}, {"frequency_cm-1": 407, "symmetry": "E", "area_percent_of_strongest": 3, "kinetic_energy_and_motion": "O 83%, Zn 17%; stretches Zn–O"}, {"frequency_cm-1": 436, "symmetry": "E", "area_percent_of_strongest": 3, "kinetic_energy_and_motion": "O 87%; stretches Zn–O"}, {"frequency_cm-1": 441, "symmetry": "E", "area_percent_of_strongest": "<1", "kinetic_energy_and_motion": "O 87%; stretches Zn–O"}, {"frequency_cm-1": 468, "symmetry": "E", "area_percent_of_strongest": 100, "kinetic_energy_and_motion": "O 100%"}, {"frequency_cm-1": 497, "symmetry": "E", "area_percent_of_strongest": 1, "kinetic_energy_and_motion": "O 78%, Rh 22%"}, {"frequency_cm-1": 499, "symmetry": "A1", "area_percent_of_strongest": 5, "kinetic_energy_and_motion": "O 93%; stretches Zn–O"}, {"frequency_cm-1": 562, "symmetry": "A1", "area_percent_of_strongest": 41, "kinetic_energy_and_motion": "O 97%; stretches Ga–O"}, {"frequency_cm-1": 573, "symmetry": "A1", "area_percent_of_strongest": 100, "kinetic_energy_and_motion": "O 89%; stretches Zn–O and Ga–O"}, {"frequency_cm-1": 621, "symmetry": "A1", "area_percent_of_strongest": 3, "kinetic_energy_and_motion": "O 95%; stretches Zn–O"}, {"frequency_cm-1": 638, "symmetry": "E", "area_percent_of_strongest": "<1", "kinetic_energy_and_motion": "O 86%; stretches Ga–O"}, {"frequency_cm-1": 642, "symmetry": "A1", "area_percent_of_strongest": "<1", "kinetic_energy_and_motion": "O 88%; stretches Zn–O"}], "optical_modes_by_where_symmetry_allows_them": {"Raman and infrared": "10A1 + 10E"}, "mean_electronic_permittivity": 5.05}, "structure": {"cell": {"a": 3.224, "c": 41.029}, "sites": [["Zn", "3a", 0, 0, 0], ["Zn", "3a", 0, 0, 0.1286], ["Zn", "3a", 0, 0, 0.5258], ["Ga", "3a", 0, 0, 0.3976], ["Rh", "3a", 0, 0, 0.2629], ["O", "3a", 0, 0, 0.0644], ["O", "3a", 0, 0, 0.1766], ["O", "3a", 0, 0, 0.3493], ["O", "3a", 0, 0, 0.4461], ["O", "3a", 0, 0, 0.5735], ["O", "3a", 0, 0, 0.9524]], "relaxed_in": "r²SCAN", "starting_structure": "a calculated one, made by putting other elements into a structure from the Materials Project or the Crystallography Open Database and relaxing it with the learned potential PET-OMat"}, "ground_state": {"method": "r²SCAN", "program": "dft", "energy_above_hull_meV_per_atom": 32, "magnetic_order": "none"}, "notes_on_the_results": {"notes": ["The line at 573 cm⁻¹ is 100% as strong as the strongest, so a small error could make them change places.", "For the three strongest lines, the sites with at least 15% of the kinetic energy are: O5 (48%) and O6 (47%) in the E line at 468 cm⁻¹; O3 (46%) and O2 (42%) in the A1 line at 573 cm⁻¹; O4 (68%) and O3 (17%) in the A1 line at 562 cm⁻¹. An element's sites are numbered in the structure's order.", "With a least direct gap of only 0.89 eV in r²SCAN, the Raman strengths are rough, and in our test a gap of 1.2 eV gave ZnO the wrong strongest line. They grow fast as a gap narrows, so any error in the gap shows in them, and a laser of 2.33 eV that is near the real gap, or above it, gives other strengths, by resonance.", "Polar modes are given at their transverse frequencies, with only the Raman area that is scattered within about 15 cm⁻¹ of those. Their longitudinal and oblique waves scatter at other frequencies, up to 673 cm⁻¹, and are left out of the lines, the total and the shares."]}, "run_times": {"this_property": ["r²SCAN DFPT Γ-point phonons, permittivity and Born charges with their ground state (11 atoms, 200 k-points, further k-points of its own for the field's response): 44 s on 16 vCPUs (AMD EPYC).", "r²SCAN DFPT Raman tensors and χ⁽²⁾ with their ground state (11 atoms, 100 k-points, 675-point k-mesh for the density and further k-points of its own for the field's response): 9.1 min on 16 vCPUs (Intel Xeon).", "Together these used 2.6 vCPU-hours."]}}